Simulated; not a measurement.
{"formula": "BiAlRuO6", "space_group": "P4_2nm", "property": "band gap", "method": {"name": "HSE06, without phonons or spin–orbit coupling", "program": "dft", "known_error": "In our one test on a magnet of a 4d or 5d metal HSE06's gap was about 2 eV wider than the measured one, and in 44 magnetic insulators of 3d metals it missed by 0.7 eV on average."}, "notes": ["Whether the gap is direct is judged in the zone of the magnetic cell, which is twice as large as the crystal's primitive cell and folds its bands.", "Spin–orbit coupling, which is left out, may change this gap.", "The remaining notes are on the crystal's structure and ground state.", "The magnetic orders were compared without spin–orbit coupling, which is strong on Ru, and can change which is lowest.", "r²SCAN can choose the wrong magnetic order, or give one to a crystal that really has none."], "caution": "Some of these results are doubtful; see the notes after them.", "structure": {"cell": {"a": 4.628, "c": 9.343}, "sites": [["Bi", "2a", 0, 0, 0], ["Al", "2a", 0, 0, 0.3321], ["Ru", "2a", 0, 0, 0.6661], ["O", "4c", 0.177, 0.177, 0.4933], ["O", "4c", 0.1995, 0.1995, 0.1801], ["O", "4c", 0.2031, 0.2031, 0.82]], "relaxed_in": "r²SCAN", "starting_structure": "a calculated one from the Alexandria database"}, "values": {"band_gap_eV": 1.44, "gap_type": "direct", "least_direct_gap_eV": 1.44, "band_gap_with_spin_orbit_eV": null}, "ground_state": {"method": "r²SCAN", "program": "dft", "energy_above_hull_meV_per_atom": 53, "band_gap_eV": 0.52, "band_gap_with_spin_orbit_eV": 0.53, "magnetic_order": "antiferromagnetic"}, "notes_on_the_results": {"notes": ["HSE06 can hold up moments and open a false gap in a compound of a 4d or 5d metal that is really a metal, as many ruthenates and molybdates are.", "HSE06 with spin–orbit coupling isn't set up here for magnets. The change that the coupling makes in r²SCAN would leave a gap of 1.45 eV, but what it does to this partly filled shell there needn't hold in HSE06.", "The remaining notes are on the crystal's structure and ground state.", "The ground state's band edges weren't searched for again with spin–orbit coupling, so its gap with that may be too wide."]}, "run_times": {"this_property": ["HSE06 single point with band energies (36 atoms, 32 k-points, bands at 3 k-points, spin-polarised): 2.0 min on 16 vCPUs (AMD EPYC)."]}}